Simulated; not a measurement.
{"formula": "C2H9N4NaO3S", "space_group": "P-1", "property": "spin–orbit splittings at the band edges", "method": {"name": "r²SCAN with spin–orbit coupling", "program": "dft", "known_error": "In our tests on 11 semiconductors with no atom heavier than tellurium, r²SCAN's split-off energies were typically 5% under the measured ones (in Carrier and Wei, arXiv:cond-mat/0403409), while its gaps are usually too narrow, and its spin splittings have had only one test against measurement (Sakano et al., arXiv:1205.3005)."}, "notes": ["The bands, and so the gap, were made self-consistent with spin–orbit coupling, with no atom moved.", "The crystal has an inversion, which with time reversal keeps every level twofold, so no band's spins are split.", "Coordinates of k are in the reciprocal axes of the conventional cell.", "The remaining notes are on the crystal's structure and ground state.", "The gap in r²SCAN+rVV10 is typically 20 to 30% too narrow, by our tests."], "structure": {"cell": {"a": 6.281, "b": 6.847, "c": 9.462, "alpha": 104.78, "beta": 95.85, "gamma": 97.24}, "sites": [["Na", "2i", 0.2335, 0.3918, 0.0243], ["C", "2i", 0.2591, 0.6594, 0.5324], ["C", "2i", 0.3096, 0.0354, 0.6666], ["O", "2i", 0.1056, 0.2652, 0.2092], ["O", "2i", 0.1254, 0.7196, 0.114], ["O", "2i", 0.4021, 0.5498, 0.857], ["N", "2i", 0.218, 0.9423, 0.4253], ["N", "2i", 0.2388, 0.139, 0.4722], ["N", "2i", 0.2626, 0.8742, 0.5442], ["N", "2i", 0.2952, 0.203, 0.6191], ["H", "2i", -0.0311, 0.1713, 0.1764], ["H", "2i", 0.1314, 0.7794, 0.2198], ["H", "2i", 0.1419, 0.6101, 0.5987], ["H", "2i", 0.1698, 0.2273, 0.2945], ["H", "2i", 0.2143, 0.5755, 0.4167], ["H", "2i", 0.2494, 0.8015, 0.0922], ["H", "2i", 0.3617, 0.4444, 0.7622], ["H", "2i", 0.3825, 0.6801, 0.8378], ["H", "2i", 0.4198, 0.6354, 0.573], ["S", "2i", 0.371, 0.0199, 0.8425]], "relaxed_in": "r²SCAN+rVV10", "starting_structure": "a measured one from the Crystallography Open Database"}, "values": {"r²SCAN_gap_without_the_coupling_eV": 3.67, "r²SCAN_gap_with_the_coupling_eV": 3.67, "valence_top_at": "near k = (−0.13, 0.25, 0.25)", "conduction_bottom_at": "zone-boundary point k = (0, 0, 0.5)", "valence_spin_splitting_meV": 0, "valence_spin_splitting_coefficient_α_eV_Å": 0, "conduction_spin_splitting_meV": 0, "conduction_spin_splitting_coefficient_α_eV_Å": 0}, "ground_state": {"method": "r²SCAN+rVV10", "program": "dft", "energy_above_hull_meV_per_atom": 165, "magnetic_order": "none"}, "notes_on_the_results": {"notes": ["Without the coupling, neither edge is a threefold level that lies clear of the other bands, so no split-off energy is given.", "The remaining notes are on the crystal's structure and ground state.", "Its volume ends 7% smaller than in the measured structure from which it began. The calculation leaves out thermal and zero-point expansion."]}, "run_times": {"this_property": ["r²SCAN single point, 2 runs (40 atoms): 8 s (30 k-points) and 17 s (120 k-points) on 16 vCPUs (AMD EPYC).", "r²SCAN single point with band energies, 2 runs (40 atoms, 30 k-points): 18 s (bands at 105 k-points) and 18 s (bands at 45 k-points) on 16 vCPUs (AMD EPYC).", "r²SCAN+SOC single point with band energies (40 atoms, 30 k-points, with a search for the band edges over many further k-points): 21 s on 16 vCPUs (AMD EPYC).", "Together these used 22 vCPU-minutes."]}}